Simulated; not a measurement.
{"film": "hydrogenated amorphous silicon carbonitride (SiCN:H) with 39% H", "gas": "H₂O", "bond": "Si–C", "reaction": "Si–C + H₂O → Si–OH + H–C", "method": "Plane-wave PAW DFT in VASP 6.6.1, at Γ, in fixed periodic cells with one molecule and no spin. The learned potential PET-MAD, with D3(BJ), proposed paths from each bond's roomiest sides, chose the bonds that DFT repeats, and chose the optimiser's steps. r²SCAN+rVV10 converged every minimum and saddle on its own forces at 400 eV, and relaxed down both sides of each saddle. Vibrations, and the energies that an outcome or a doubt quotes, are also at those settings. The other energies are single points at those structures, at 600 eV and with harder PAW datasets for most non-metals, in r²SCAN+rVV10, r²SCAN, rev-vdW-DF2 and PBE0-D3(BJ), of which the last three may prefer other structures. The top and the products were also tried as a triplet and with opposed spins, in r²SCAN+rVV10.", "cells": "The film is modelled by 5 periodic cells, with no surface, which were chosen from 12 for a low energy and a wide gap. Each was built from chosen groups, with no dangling bond, by Wooten, Winer and Weaire's bond switching on our own rough springs, at a chosen 1.9 g/cm³, so its chemistry is assumed, and a deposited film has more defects. The learned potential PET-MAD-S 1.6 then relaxed each, with or without a brief anneal, and kept whichever of 50 or more local disturbances lowered it, and r²SCAN+rVV10 relaxed it to zero stress. This record uses 3 of them, with their atoms relaxed again in VASP.", "atoms_in_a_cell": {"Si": 36, "N": 22, "C": 28, "H": 54}, "check_against_measurements": "These reactions missed our check against the literature, which is thin, and covers only H₂O and H₂ at Si–O, Ge–O, Si–Si and Si–N. With zero-point energies, r²SCAN+rVV10's lowest energies of reaction were 0.5 to 1.6 eV under four measured enthalpies, in silica, a sodium silicate and amorphous silicon, with one sign right. That mean error of 1.1 eV, or 530% of their size, misses both our first mark of 35% and the looser 0.3 eV that replaced it. Looking afterwards, we found each measured value between our lowest and typical ones, so these quickly made cells' most strained bonds are probably weaker than those that such measurements see. Only two of three measured orders were right, as H₂ came out harder to free from silicon than from its nitride. Two barriers met their mark of 25% on average, which says little: H₂'s release from silicon was 36% too high, and SiO₂'s typical barrier for H₂O matched a value that a model only extrapolates from the growth of cracks.", "known_errors": "In 14 such reactions of small molecules, all four functionals put the top too low against CCSD(T), by 0.16 to 0.23 eV on average (12 to 18%). So their agreement doesn't bound the error, and a rate may be 10³ to 10⁴ times too high at 25 °C, though tunnelling would raise the true one. Their energies of reaction were 0.03 to 0.05 eV off (4 to 8%). At 26 bonds in films, none of them a sulphide or selenide, our second DFT code agreed in r²SCAN+rVV10 to about 0.01 eV (1 to 2%). So did a 2×2×2 mesh, but for In₂O₃ and silicon's Si–Si, where it was 0.05 to 0.08 eV higher (3 to 13%). The search can miss the molecule's lowest pose near a bond, which leaves a barrier too low. The rest is by the learned potential. In a cell twice as wide, tops moved by 0.05 eV on average (3%) and products by 0.08 eV (13%), mostly down. The choice of random bonds leaves a typical value unsure by about 0.2 eV (11% of a top, and 27% of an energy of reaction), and a lowest value depends on these cells' few most strained bonds. In eight cases of silicon's compounds with no metal, a search with twice the effort moved no lowest or median top or energy of reaction by over 0.07 eV (7% of their mean size).", "definitions": "The molecule H–Y splits across one of the film's bonds M–X, to give M–Y and X–H. Here M is Si, X is C, and Y is the molecule's O. Energies over the free gas include the strain of making room in a cell of fixed volume, which a surface would spare, and which can outweigh the bonds' own energies in a dense film or for a large molecule. The molecule reacts alone, inside the film. A second molecule, a surface, a charge or a radical can lower the barrier greatly. Other reactions, as where H goes to an atom that isn't bonded to M, weren't searched, and may be easier or end lower. These products too may lie lower once they have moved further apart. The top is the path's highest saddle, and the barrier counts from the lowest minimum found before it, which is usually the intact molecule near the bond or bound to M. Its way through the film to that minimum isn't included, and may be the slower step. The potential also proposed other forms of the molecule and of the products near the path's two ends, and the ways between those and the path weren't followed. The energy of reaction is that of the products' lowest form found. Where the film relaxed lower once the gas was taken away, energies count from that. Rates are for one bond, by harmonic transition-state theory, with no tunnelling or back reaction. Only the molecule, M, X and X's own H vibrate, none more softly than 60 cm⁻¹. A prefactor goes with the barrier as given, and so holds the zero-point term. The rate at 1 bar is the rate once there times the chance that a molecule is there, in equilibrium with an ideal gas, and free energies have each gas at 1 bar. The film needn't last at these temperatures.", "search": "The cells have 216 such bonds. The potential searched 24 at random, and 24 more whose tops or products were their cell's lowest in a quicker look at the rest. At the random ones it found a saddle at 17, other bonds reacting too or instead at 4, products that didn't last at 2 and no path at 1. Those counts aren't DFT's. At each bond with a barrier the potential then tried eight more poses of the intact molecule, and any in which the film had moved far or settled was passed over. DFT relaxed the lowest if it looked likely to add at least 0.08 eV and a tenth to the barrier, beyond any lasting change of the film at the path's start. At 1 of the bonds below, DFT began from a second search, with twice the effort, which had found a lower top or resting pose.", "summary_eV": {"the lowest top over the free gas": {"r²SCAN+rVV10": 0.51, "r²SCAN": 0.69, "rev-vdW-DF2": 0.63, "PBE0-D3(BJ)": 0.59}, "the barrier at the bond with the lowest top": {"r²SCAN+rVV10": 0.93, "r²SCAN": 0.96, "rev-vdW-DF2": 1.02, "PBE0-D3(BJ)": 0.98}, "the lowest energy of reaction": {"r²SCAN+rVV10": -2.16, "r²SCAN": -2.01, "rev-vdW-DF2": -1.97, "PBE0-D3(BJ)": -2.03}, "a typical top over the free gas": {"r²SCAN+rVV10": 2.27, "r²SCAN": 2.49, "rev-vdW-DF2": 2.28, "PBE0-D3(BJ)": 2.39, "note": "It's over 3 bonds."}, "a typical barrier": {"r²SCAN+rVV10": 2.65, "r²SCAN": 2.67, "rev-vdW-DF2": 2.59, "PBE0-D3(BJ)": 2.72, "note": "It's over 3 bonds."}, "a typical energy of reaction": {"r²SCAN+rVV10": 0.53, "r²SCAN": 0.73, "rev-vdW-DF2": 0.63, "PBE0-D3(BJ)": 0.6, "note": "It's over 3 bonds."}}, "methods_agree_on": {"the sign of the lowest energy of reaction": true, "the sign of a typical energy of reaction": true, "the order of the bonds' tops": true, "the order of their energies of reaction": true}, "bonds": [{"cell": 1, "atoms_M_and_X": [16, 74], "chosen_for": "a low top", "outcome": "The path has one saddle. The barrier counts from another minimum of the molecule's, which lies 0.04 eV under the path's start.", "over_the_free_gas_and_the_bare_film_eV": {"before the top": {"r²SCAN+rVV10": -0.42, "r²SCAN": -0.27, "rev-vdW-DF2": -0.4, "PBE0-D3(BJ)": -0.38}, "top": {"r²SCAN+rVV10": 0.51, "r²SCAN": 0.69, "rev-vdW-DF2": 0.63, "PBE0-D3(BJ)": 0.59}, "products": {"r²SCAN+rVV10": -1.08, "r²SCAN": -0.9, "rev-vdW-DF2": -0.8, "PBE0-D3(BJ)": -1.03}}, "barrier_eV": {"r²SCAN+rVV10": 0.93, "r²SCAN": 0.96, "rev-vdW-DF2": 1.02, "PBE0-D3(BJ)": 0.98}, "r²SCAN+rVV10": {"zero-point_energies_to_add_eV": {"before the top": 0.04, "top": -0.02, "products": 0.12}, "top's_imaginary_wavenumber_with_the_rest_of_the_film_held_per_cm": 748, "bare_film": {"M's_neighbours_Å": "N 1.77, N 1.80, C 1.89, C 1.92", "X's_neighbours_Å": "H 1.10, Si 1.88, Si 1.89, Si 1.92", "angles_at_X_from_M_degrees": [93, 102, 146], "distances_Å": {"M–X": 1.92}, "Bader_charges": {"M": 2.87, "X": -2.11}, "gap_at_Γ_eV": {"r²SCAN+rVV10": 3.94, "PBE0-D3(BJ)": 5.49}}, "before the top": {"distances_Å": {"M–X": 1.93, "M–Y": 4.22, "Y–H": 0.97, "X–H": 5.05}, "Bader_charges": {"M": 2.87, "X": -2.11, "Y": -1.24, "H": 0.61}, "Y's_neighbours_Å": "H 0.97, H 0.97", "gap_at_Γ_eV": {"r²SCAN+rVV10": 3.83, "PBE0-D3(BJ)": 5.42}}, "top": {"distances_Å": {"M–X": 2.23, "M–Y": 1.94, "Y–H": 1.1, "X–H": 1.5}, "Bader_charges": {"M": 2.9, "X": -2.02, "Y": -1.35, "H": 0.56}, "gap_at_Γ_eV": {"r²SCAN+rVV10": 3.9, "PBE0-D3(BJ)": 5.45}}, "products": {"distances_Å": {"M–X": 3.06, "M–Y": 1.66, "Y–H": 1.83, "X–H": 1.09}, "Bader_charges": {"M": 3.0, "X": -1.56, "Y": -1.44, "H": 0.12}, "Y's_neighbours_Å": "H 0.97, Si 1.66", "gap_at_Γ_eV": {"r²SCAN+rVV10": 3.94, "PBE0-D3(BJ)": 5.47}}, "atoms_about_M_at_the_top_Å": "Si(M) 0.00 0.00 0.00; N -0.86 -1.05 1.15; N 1.09 0.89 1.10; O(Y) 0.95 -1.61 -0.50; C -1.63 0.84 -0.65; H(H) 1.04 -1.00 -1.42; C(X) 0.93 0.38 -1.99; H -0.27 -1.82 1.47; H -2.23 -0.05 -0.85; H 0.37 -2.38 -0.61; H 0.03 0.88 -2.35; Si 0.19 2.02 2.09; Si 2.13 1.73 -1.64; H 2.87 -1.04 1.39; H -1.37 0.28 -3.61; Si 1.24 -0.46 -3.65; H 0.11 -1.41 -3.90; H 3.03 -1.90 -2.72; C 2.84 -1.39 -3.67", "rates": {"25 °C": {"log10_prefactor_per_s": 11.8, "log10_rate_once_there_per_s": -4.0, "log10_rate_at_1_bar_per_s": -4.1, "its_range_over_the_methods": [-6.1, -4.1], "free_energy_of_reaction_eV": -0.51}, "400 °C": {"log10_prefactor_per_s": 10.8, "log10_rate_once_there_per_s": 3.8, "log10_rate_at_1_bar_per_s": 1.5, "its_range_over_the_methods": [0.1, 1.5], "free_energy_of_reaction_eV": 0.1}, "900 °C": {"log10_prefactor_per_s": 10.4, "log10_rate_once_there_per_s": 6.4, "log10_rate_at_1_bar_per_s": 3.2, "its_range_over_the_methods": [2.5, 3.2], "free_energy_of_reaction_eV": 0.87}}}}, {"cell": 1, "atoms_M_and_X": [27, 74], "chosen_for": "low products", "outcome": "The path has one saddle. The barrier counts from another minimum of the molecule's, which lies 0.03 eV under the path's start.", "over_the_free_gas_and_the_bare_film_eV": {"before the top": {"r²SCAN+rVV10": -0.42, "r²SCAN": -0.27, "rev-vdW-DF2": -0.41, "PBE0-D3(BJ)": -0.39}, "top": {"r²SCAN+rVV10": 1.35, "r²SCAN": 1.51, "rev-vdW-DF2": 1.32, "PBE0-D3(BJ)": 1.47}, "products": {"r²SCAN+rVV10": -2.16, "r²SCAN": -2.01, "rev-vdW-DF2": -1.97, "PBE0-D3(BJ)": -2.03}}, "barrier_eV": {"r²SCAN+rVV10": 1.77, "r²SCAN": 1.78, "rev-vdW-DF2": 1.73, "PBE0-D3(BJ)": 1.86}, "r²SCAN+rVV10": {"zero-point_energies_to_add_eV": {"before the top": 0.04, "top": -0.06, "products": 0.09}, "top's_imaginary_wavenumber_with_the_rest_of_the_film_held_per_cm": 765, "bare_film": {"M's_neighbours_Å": "H 1.49, N 1.77, C 1.85, C 1.89", "X's_neighbours_Å": "H 1.10, Si 1.88, Si 1.89, Si 1.92", "angles_at_X_from_M_degrees": [90, 110, 146], "distances_Å": {"M–X": 1.89}, "Bader_charges": {"M": 2.83, "X": -2.11}, "gap_at_Γ_eV": {"r²SCAN+rVV10": 3.94, "PBE0-D3(BJ)": 5.49}}, "before the top": {"distances_Å": {"M–X": 1.89, "M–Y": 5.53, "Y–H": 0.97, "X–H": 5.48}, "Bader_charges": {"M": 2.83, "X": -2.1, "Y": -1.23, "H": 0.61}, "Y's_neighbours_Å": "H 0.97, H 0.97", "gap_at_Γ_eV": {"r²SCAN+rVV10": 3.83, "PBE0-D3(BJ)": 5.42}}, "top": {"distances_Å": {"M–X": 2.16, "M–Y": 1.99, "Y–H": 1.34, "X–H": 1.26}, "Bader_charges": {"M": 2.85, "X": -1.92, "Y": -1.33, "H": 0.41}, "gap_at_Γ_eV": {"r²SCAN+rVV10": 4.02, "PBE0-D3(BJ)": 5.59}}, "products": {"distances_Å": {"M–X": 3.71, "M–Y": 1.67, "Y–H": 3.51, "X–H": 1.1}, "Bader_charges": {"M": 2.95, "X": -1.44, "Y": -1.45, "H": 0.0}, "Y's_neighbours_Å": "H 0.96, Si 1.67", "gap_at_Γ_eV": {"r²SCAN+rVV10": 3.85, "PBE0-D3(BJ)": 5.41}}, "atoms_about_M_at_the_top_Å": "Si(M) 0.00 0.00 0.00; H -1.29 -0.55 -0.51; N 0.06 1.27 -1.28; C 1.73 -0.62 -0.24; H(H) -0.10 -0.10 1.97; O(Y) -0.26 -1.33 1.46; C(X) -0.30 1.14 1.81; H -1.22 1.37 1.25; H 1.65 -1.22 -1.16; H -0.81 1.37 -1.79; H 2.06 -1.32 0.53; H 0.42 -2.01 1.53; H -2.55 1.31 -0.03; Si 0.85 2.62 1.92; H -2.70 -2.12 1.34; Si -1.24 1.25 3.51; C 2.21 1.96 3.18; C -2.88 1.96 2.90; H -2.07 -3.02 2.71; N -0.14 2.07 4.65", "rates": {"25 °C": {"log10_prefactor_per_s": 12.5, "log10_rate_once_there_per_s": -17.4, "log10_rate_at_1_bar_per_s": -17.4, "its_range_over_the_methods": [-19.2, -16.8], "free_energy_of_reaction_eV": -1.64}, "400 °C": {"log10_prefactor_per_s": 11.2, "log10_rate_once_there_per_s": -2.0, "log10_rate_at_1_bar_per_s": -4.4, "its_range_over_the_methods": [-5.6, -4.2], "free_energy_of_reaction_eV": -1.05}, "900 °C": {"log10_prefactor_per_s": 10.8, "log10_rate_once_there_per_s": 3.2, "log10_rate_at_1_bar_per_s": 0.0, "its_range_over_the_methods": [-0.7, 0.1], "free_energy_of_reaction_eV": -0.32}}}}, {"cell": 2, "atoms_M_and_X": [8, 81], "chosen_for": "being typical", "outcome": "The path has one saddle. The barrier counts from another minimum of the molecule's, which lies 0.25 eV under the path's start.", "over_the_free_gas_and_the_bare_film_eV": {"before the top": {"r²SCAN+rVV10": -0.45, "r²SCAN": -0.28, "rev-vdW-DF2": -0.41, "PBE0-D3(BJ)": -0.41}, "top": {"r²SCAN+rVV10": 2.36, "r²SCAN": 2.58, "rev-vdW-DF2": 2.35, "PBE0-D3(BJ)": 2.5}, "products": {"r²SCAN+rVV10": 0.12, "r²SCAN": 0.33, "rev-vdW-DF2": 0.27, "PBE0-D3(BJ)": 0.18}}, "barrier_eV": {"r²SCAN+rVV10": 2.82, "r²SCAN": 2.86, "rev-vdW-DF2": 2.76, "PBE0-D3(BJ)": 2.91}, "r²SCAN+rVV10": {"zero-point_energies_to_add_eV": {"before the top": 0.07, "top": -0.06, "products": 0.15}, "top's_imaginary_wavenumber_with_the_rest_of_the_film_held_per_cm": 1056, "bare_film": {"M's_neighbours_Å": "N 1.72, N 1.78, N 1.79, C 1.89", "X's_neighbours_Å": "H 1.10, H 1.10, Si 1.89, Si 1.91", "angles_at_X_from_M_degrees": [107, 110, 115], "distances_Å": {"M–X": 1.89}, "Bader_charges": {"M": 3.0, "X": -1.45}, "gap_at_Γ_eV": {"r²SCAN+rVV10": 3.89, "PBE0-D3(BJ)": 5.46}}, "before the top": {"distances_Å": {"M–X": 1.89, "M–Y": 5.64, "Y–H": 0.97, "X–H": 5.91}, "Bader_charges": {"M": 3.0, "X": -1.45, "Y": -1.27, "H": 0.61}, "Y's_neighbours_Å": "H 0.97, H 0.98", "gap_at_Γ_eV": {"r²SCAN+rVV10": 3.93, "PBE0-D3(BJ)": 5.5}}, "top": {"distances_Å": {"M–X": 2.41, "M–Y": 1.95, "Y–H": 1.25, "X–H": 1.3}, "Bader_charges": {"M": 2.99, "X": -1.22, "Y": -1.35, "H": 0.42}, "gap_at_Γ_eV": {"r²SCAN+rVV10": 3.71, "PBE0-D3(BJ)": 5.27}}, "products": {"distances_Å": {"M–X": 3.31, "M–Y": 1.65, "Y–H": 2.36, "X–H": 1.09}, "Bader_charges": {"M": 3.11, "X": -0.67, "Y": -1.44, "H": 0.01}, "Y's_neighbours_Å": "H 0.96, Si 1.65", "gap_at_Γ_eV": {"r²SCAN+rVV10": 3.86, "PBE0-D3(BJ)": 5.43}}, "atoms_about_M_at_the_top_Å": "Si(M) 0.00 0.00 0.00; N -1.57 0.31 0.55; N 0.05 -0.11 -1.76; N 0.36 -1.71 0.67; H(H) 1.21 1.40 0.53; O(Y) 0.29 1.92 -0.13; C(X) 2.04 0.60 1.13; H 0.51 2.17 -1.04; H 1.86 -0.17 1.88; H 2.31 1.51 1.69; Si 3.40 0.21 -0.09; H -1.90 2.95 0.72; H -0.43 3.09 -2.60; H 1.18 1.19 3.84; H 1.40 3.94 1.79; H 3.78 2.63 -0.34", "rates": {"25 °C": {"log10_prefactor_per_s": 13.8, "log10_rate_once_there_per_s": -33.9, "log10_rate_at_1_bar_per_s": -34.1, "its_range_over_the_methods": [-37.4, -33.6], "free_energy_of_reaction_eV": 0.72}, "400 °C": {"log10_prefactor_per_s": 12.5, "log10_rate_once_there_per_s": -8.6, "log10_rate_at_1_bar_per_s": -12.1, "its_range_over_the_methods": [-13.7, -12.0], "free_energy_of_reaction_eV": 1.34}, "900 °C": {"log10_prefactor_per_s": 12.1, "log10_rate_once_there_per_s": 0.0, "log10_rate_at_1_bar_per_s": -4.5, "its_range_over_the_methods": [-5.5, -4.5], "free_energy_of_reaction_eV": 2.13}}}}, {"cell": 2, "atoms_M_and_X": [27, 72], "chosen_for": "being typical", "outcome": "The path has one saddle. The barrier counts from another minimum of the molecule's, which lies 0.07 eV under the path's start.", "over_the_free_gas_and_the_bare_film_eV": {"before the top": {"r²SCAN+rVV10": 0.0, "r²SCAN": 0.21, "rev-vdW-DF2": 0.08, "PBE0-D3(BJ)": 0.06}, "top": {"r²SCAN+rVV10": 2.09, "r²SCAN": 2.31, "rev-vdW-DF2": 2.1, "PBE0-D3(BJ)": 2.22}, "products": {"r²SCAN+rVV10": 1.04, "r²SCAN": 1.25, "rev-vdW-DF2": 1.11, "PBE0-D3(BJ)": 1.13}}, "barrier_eV": {"r²SCAN+rVV10": 2.09, "r²SCAN": 2.09, "rev-vdW-DF2": 2.02, "PBE0-D3(BJ)": 2.16}, "r²SCAN+rVV10": {"zero-point_energies_to_add_eV": {"before the top": 0.09, "top": -0.03, "products": 0.09}, "top's_imaginary_wavenumber_with_the_rest_of_the_film_held_per_cm": 545, "bare_film": {"M's_neighbours_Å": "N 1.75, C 1.88, C 1.90, C 1.96", "X's_neighbours_Å": "H 1.10, Si 1.86, Si 1.90, Si 1.91", "angles_at_X_from_M_degrees": [104, 110, 121], "distances_Å": {"M–X": 1.9}, "Bader_charges": {"M": 2.82, "X": -2.09}, "gap_at_Γ_eV": {"r²SCAN+rVV10": 3.89, "PBE0-D3(BJ)": 5.46}}, "before the top": {"distances_Å": {"M–X": 1.9, "M–Y": 2.93, "Y–H": 0.97, "X–H": 3.28}, "Bader_charges": {"M": 2.8, "X": -2.09, "Y": -1.27, "H": 0.59}, "Y's_neighbours_Å": "H 0.97, H 0.98", "gap_at_Γ_eV": {"r²SCAN+rVV10": 3.86, "PBE0-D3(BJ)": 5.44}}, "top": {"distances_Å": {"M–X": 2.25, "M–Y": 1.81, "Y–H": 1.48, "X–H": 1.22}, "Bader_charges": {"M": 2.88, "X": -1.84, "Y": -1.38, "H": 0.31}, "gap_at_Γ_eV": {"r²SCAN+rVV10": 3.87, "PBE0-D3(BJ)": 5.42}}, "products": {"distances_Å": {"M–X": 2.69, "M–Y": 1.69, "Y–H": 2.58, "X–H": 1.11}, "Bader_charges": {"M": 2.87, "X": -1.37, "Y": -1.44, "H": -0.11}, "Y's_neighbours_Å": "H 0.98, Si 1.69", "gap_at_Γ_eV": {"r²SCAN+rVV10": 3.67, "PBE0-D3(BJ)": 5.18}}, "atoms_about_M_at_the_top_Å": "Si(M) 0.00 0.00 0.00; H(H) -1.30 -1.09 -0.58; O(Y) -1.80 0.05 0.22; N 1.84 0.04 -0.12; C 0.04 -0.68 1.76; C -0.04 1.65 -1.12; C(X) -0.55 -1.79 -1.24; H -2.28 0.72 -0.31; H 0.89 -1.36 1.89; H 0.91 1.64 -1.66; H -0.89 -1.19 2.03; C 1.13 2.13 1.70; Si 2.51 1.43 0.69; Si 0.14 2.97 0.23; Si 0.33 0.79 2.86; H -1.35 -2.51 -0.93; Si -1.13 -1.22 -2.94; H -2.76 0.14 -2.01; Si 0.81 -3.14 -1.48; N 0.23 -0.42 -3.77; C 2.14 -2.14 -2.31; N -2.70 -0.59 -2.73; H -4.19 -0.82 -0.13; N -1.48 -2.55 -3.91", "rates": {"25 °C": {"log10_prefactor_per_s": 14.4, "log10_rate_once_there_per_s": -21.0, "log10_rate_at_1_bar_per_s": -29.7, "its_range_over_the_methods": [-33.4, -29.7], "free_energy_of_reaction_eV": 1.58}, "400 °C": {"log10_prefactor_per_s": 13.2, "log10_rate_once_there_per_s": -2.4, "log10_rate_at_1_bar_per_s": -10.6, "its_range_over_the_methods": [-12.2, -10.6], "free_energy_of_reaction_eV": 2.19}, "900 °C": {"log10_prefactor_per_s": 12.9, "log10_rate_once_there_per_s": 3.9, "log10_rate_at_1_bar_per_s": -3.8, "its_range_over_the_methods": [-4.8, -3.8], "free_energy_of_reaction_eV": 2.97}}}}, {"cell": 2, "atoms_M_and_X": [29, 63], "chosen_for": "a low top", "outcome": "The path has 3 saddles. The barrier counts from another minimum of the molecule's, which lies 0.24 eV under the path's start. With the rest of the film held, the reacting atoms have no unstable vibration at the top, so their softest stands in for it, and any rate is rougher.", "over_the_free_gas_and_the_bare_film_eV": {"before the top": {"r²SCAN+rVV10": -0.46, "r²SCAN": -0.28, "rev-vdW-DF2": -0.41, "PBE0-D3(BJ)": -0.41}, "top": {"r²SCAN+rVV10": 0.83, "r²SCAN": 1.03, "rev-vdW-DF2": 0.83, "PBE0-D3(BJ)": 0.86}, "products": {"r²SCAN+rVV10": -0.27, "r²SCAN": -0.1, "rev-vdW-DF2": -0.14, "PBE0-D3(BJ)": -0.22}}, "barrier_eV": {"r²SCAN+rVV10": 1.29, "r²SCAN": 1.31, "rev-vdW-DF2": 1.24, "PBE0-D3(BJ)": 1.27}, "r²SCAN+rVV10": {"zero-point_energies_to_add_eV": {"before the top": 0.07, "top": 0.1, "products": 0.09}, "each_step's_start,_saddle_and_end_over_the_path's_start,_at_the_search's_settings,_eV": [[0.0, 0.98, 0.9], [0.9, 1.02, 0.73], [0.73, 0.82, -0.1]], "bare_film": {"M's_neighbours_Å": "N 1.75, C 1.87, C 1.88, C 1.91", "X's_neighbours_Å": "Si 1.87, Si 1.88, Si 1.91, Si 1.91", "angles_at_X_from_M_degrees": [99, 102, 108], "distances_Å": {"M–X": 1.91}, "Bader_charges": {"M": 2.85, "X": -2.76}, "gap_at_Γ_eV": {"r²SCAN+rVV10": 3.89, "PBE0-D3(BJ)": 5.46}}, "before the top": {"distances_Å": {"M–X": 1.91, "M–Y": 5.37, "Y–H": 0.97, "X–H": 5.91}, "Bader_charges": {"M": 2.85, "X": -2.76, "Y": -1.25, "H": 0.6}, "Y's_neighbours_Å": "H 0.97, H 0.98", "gap_at_Γ_eV": {"r²SCAN+rVV10": 3.93, "PBE0-D3(BJ)": 5.5}}, "top": {"distances_Å": {"M–X": 2.52, "M–Y": 1.75, "Y–H": 0.97, "X–H": 2.55}, "Bader_charges": {"M": 2.87, "X": -2.64, "Y": -1.41, "H": 0.59}, "other_bonds_changed": {"made": {"N–H": 1}, "parted": {"O(Y)–H": 1}}, "gap_at_Γ_eV": {"r²SCAN+rVV10": 3.64, "PBE0-D3(BJ)": 5.17}}, "products": {"distances_Å": {"M–X": 3.35, "M–Y": 1.62, "Y–H": 2.33, "X–H": 1.09}, "Bader_charges": {"M": 2.96, "X": -2.13, "Y": -1.53, "H": 0.05}, "Y's_neighbours_Å": "H 0.99, Si 1.62", "gap_at_Γ_eV": {"r²SCAN+rVV10": 3.93, "PBE0-D3(BJ)": 5.49}}, "atoms_about_M_at_the_top_Å": "Si(M) 0.00 0.00 0.00; O(Y) -0.04 0.34 1.71; N -0.07 -1.40 -1.21; C 0.99 1.40 -0.70; C -1.80 0.59 -0.07; H(H) 0.85 0.47 2.08; H 1.12 2.15 0.09; H -1.87 1.55 0.44; H 2.00 1.10 -1.01; H -2.15 0.71 -1.10; H -2.48 -0.10 0.44; C(X) 2.04 -1.30 0.69; H -0.39 -1.08 2.41; H 2.50 -0.78 -1.99; N -0.35 -2.13 2.53; Si 1.28 -2.62 1.68; Si 2.69 -1.82 -0.95; H 3.03 1.28 1.06; Si 3.19 -0.13 1.51; H 2.21 0.53 3.67; C 3.02 -0.14 3.37; H 4.65 -0.36 1.23", "rates": {"25 °C": {"log10_prefactor_per_s": 11.0, "log10_rate_once_there_per_s": -10.8, "log10_rate_at_1_bar_per_s": -11.1, "its_range_over_the_methods": [-14.1, -10.7], "free_energy_of_reaction_eV": 0.27}, "400 °C": {"log10_prefactor_per_s": 10.8, "log10_rate_once_there_per_s": 1.2, "log10_rate_at_1_bar_per_s": -2.3, "its_range_over_the_methods": [-3.8, -2.3], "free_energy_of_reaction_eV": 0.91}, "900 °C": {"log10_prefactor_per_s": 10.7, "log10_rate_once_there_per_s": 5.2, "log10_rate_at_1_bar_per_s": 0.7, "its_range_over_the_methods": [-0.2, 0.7], "free_energy_of_reaction_eV": 1.73}}}}, {"cell": 3, "atoms_M_and_X": [14, 70], "chosen_for": "being typical", "outcome": "The path has one saddle. The barrier counts from another minimum of the molecule's, which lies 0.05 eV under the path's start. The products' lowest form is 0.06 eV under the path's own end.", "over_the_free_gas_and_the_bare_film_eV": {"before the top": {"r²SCAN+rVV10": -0.67, "r²SCAN": -0.48, "rev-vdW-DF2": -0.59, "PBE0-D3(BJ)": -0.64}, "top": {"r²SCAN+rVV10": 2.37, "r²SCAN": 2.58, "rev-vdW-DF2": 2.38, "PBE0-D3(BJ)": 2.45}, "products": {"r²SCAN+rVV10": 0.44, "r²SCAN": 0.62, "rev-vdW-DF2": 0.5, "PBE0-D3(BJ)": 0.49}}, "barrier_eV": {"r²SCAN+rVV10": 3.03, "r²SCAN": 3.06, "rev-vdW-DF2": 2.97, "PBE0-D3(BJ)": 3.09}, "r²SCAN+rVV10": {"zero-point_energies_to_add_eV": {"before the top": 0.09, "top": -0.05, "products": 0.13}, "top's_imaginary_wavenumber_with_the_rest_of_the_film_held_per_cm": 677, "bare_film": {"M's_neighbours_Å": "H 1.49, N 1.76, C 1.85, C 1.89", "X's_neighbours_Å": "H 1.10, Si 1.85, Si 1.85, Si 1.89", "angles_at_X_from_M_degrees": [106, 110, 116], "distances_Å": {"M–X": 1.85}, "Bader_charges": {"M": 2.83, "X": -2.12}, "gap_at_Γ_eV": {"r²SCAN+rVV10": 4.08, "PBE0-D3(BJ)": 5.67}}, "before the top": {"distances_Å": {"M–X": 1.85, "M–Y": 3.81, "Y–H": 0.97, "X–H": 5.51}, "Bader_charges": {"M": 2.83, "X": -2.11, "Y": -1.26, "H": 0.61}, "Y's_neighbours_Å": "H 0.97, H 0.98", "gap_at_Γ_eV": {"r²SCAN+rVV10": 4.09, "PBE0-D3(BJ)": 5.68}}, "top": {"distances_Å": {"M–X": 2.06, "M–Y": 1.86, "Y–H": 1.45, "X–H": 1.28}, "Bader_charges": {"M": 2.9, "X": -1.93, "Y": -1.35, "H": 0.36}, "gap_at_Γ_eV": {"r²SCAN+rVV10": 4.01, "PBE0-D3(BJ)": 5.59}}, "products": {"distances_Å": {"M–X": 2.85, "M–Y": 1.64, "Y–H": 3.62, "X–H": 1.08}, "Bader_charges": {"M": 2.9, "X": -1.38, "Y": -1.47, "H": -0.08}, "Y's_neighbours_Å": "H 0.98, Si 1.64", "gap_at_Γ_eV": {"r²SCAN+rVV10": 4.09, "PBE0-D3(BJ)": 5.69}}, "atoms_about_M_at_the_top_Å": "Si(M) 0.00 0.00 0.00; H -0.73 -0.81 1.03; H(H) -1.18 0.15 -1.31; N 0.75 1.59 -0.25; O(Y) -1.63 0.89 -0.14; C 1.69 -0.99 0.28; C(X) -0.40 -0.66 -1.91; H -1.53 1.84 -0.27; H -1.29 -0.39 -2.53; Si 1.98 1.99 0.87; Si 0.78 0.21 -3.16; Si -0.74 -2.51 -2.02; H -3.20 0.21 -0.87; N 0.09 1.81 -3.01; C -3.73 -0.40 -1.60; H -3.19 -0.36 -2.55; H -3.69 1.11 1.45; N -1.08 -2.77 -3.74", "rates": {"25 °C": {"log10_prefactor_per_s": 14.2, "log10_rate_once_there_per_s": -37.1, "log10_rate_at_1_bar_per_s": -37.1, "its_range_over_the_methods": [-38.0, -36.0], "free_energy_of_reaction_eV": 1.01}, "400 °C": {"log10_prefactor_per_s": 12.9, "log10_rate_once_there_per_s": -9.8, "log10_rate_at_1_bar_per_s": -12.4, "its_range_over_the_methods": [-14.0, -12.4], "free_energy_of_reaction_eV": 1.64}, "900 °C": {"log10_prefactor_per_s": 12.5, "log10_rate_once_there_per_s": -0.6, "log10_rate_at_1_bar_per_s": -4.8, "its_range_over_the_methods": [-5.7, -4.8], "free_energy_of_reaction_eV": 2.44}}}}], "run_times": ["r²SCAN+rVV10 relaxation of the film alone, in VASP, 3 runs (140 atoms): 214 to 271 s each on 16 vCPUs (AMD EPYC, Intel Xeon).", "a search for the reaction's paths with the learned potential PET-MAD and D3(BJ), 4 runs (143 atoms): 7,087 to 12,846 s each on 8 vCPUs (AMD EPYC).", "r²SCAN+rVV10 search for the saddle and its two sides, in VASP, with the learned potential PET-MAD choosing the steps, 6 runs (143 atoms): 1,703 to 2,744 s each on 16 vCPUs (AMD EPYC, Intel Xeon).", "r²SCAN+rVV10 relaxation of the products, in VASP, with the learned potential PET-MAD choosing the steps, 6 runs (143 atoms): 186 to 370 s each on 16 vCPUs (AMD EPYC, Intel Xeon).", "r²SCAN+rVV10 relaxation of the film once the gas is taken out, in VASP, with the learned potential PET-MAD choosing the steps, 6 runs (140 atoms): 167 to 298 s each on 16 vCPUs (AMD EPYC, Intel Xeon).", "a search for the molecule's other poses with the learned potential PET-MAD and D3(BJ), 6 runs (143 atoms): 113 to 168 s each on 4 vCPUs (AMD EPYC).", "single points in r²SCAN+rVV10, then rev-vdW-DF2, then r²SCAN, then PBE0-D3(BJ), in VASP, 22 runs (3 to 143 atoms): 158 to 1,648 s each on 16 vCPUs (AMD EPYC, Intel Xeon).", "r²SCAN+rVV10 vibrations of the reacting atoms, by finite differences, in VASP, 24 runs (140 to 143 atoms): 590 to 2,092 s each on 16 vCPUs (AMD EPYC, Intel Xeon).", "r²SCAN+rVV10 single points with no spin, opposed spins and as a triplet, in VASP, 12 runs (143 atoms): 321 to 981 s each on 16 vCPUs (AMD EPYC, Intel Xeon).", "r²SCAN+rVV10 relaxation and vibrations of the free gas, in VASP (3 atoms): 507 s on 16 vCPUs (Intel Xeon)."]}